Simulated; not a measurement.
{"formula": "Hf2N2S", "space_group": "Immm", "property": "surface energy and band edges", "of": {"face": "(0 0 1)", "termination": "half a plane of S, with Hf at 1.99 Å beneath it as cut"}, "method": {"name": "r²SCAN on a slab, with HSE06 for the band edges that are marked so", "program": "dft", "known_error": "In our tests on ten faces, ionisation energies were on average 0.4 eV off in HSE06 and 0.8 in r²SCAN, and up to 1.1 and 1.7 too low (MgO), and seven faces' affinities 0.3 and 0.4 eV off on average, and up to 0.9 and 1.2; the surface energy is untested."}, "notes": ["The band edges are the crystal's own, and leave out the face's states in the gap.", "The cut leaves half of one plane on each side, and a face that ends in a whole plane can have very different values.", "The cut breaks 13.8 Hf–S (2.65 Å) bonds per nm², for the two new faces together.", "The slab is bare and stoichiometric. A learned potential (PET-OMat) chose its cut and starting positions, from which r²SCAN relaxed it, with its middle held. A reconstruction may have been missed.", "The values leave out spin–orbit coupling.", "The remaining notes are on the crystal's structure and ground state.", "A real form can lie above another if it is made at high pressure or temperature. DFT can also misrank two forms, as r²SCAN puts rutile above anatase, and hcp Co above bcc.", "The gap in r²SCAN is typically 20 to 30% too narrow, by our tests."], "caution": "The crystal's structure or ground state is in some doubt; see the notes after the results.", "structure": {"cell": {"a": 3.504, "b": 4.13, "c": 11.454}, "sites": [["Hf", "4i", 0, 0, 0.174], ["N", "4j", 0.5, 0, 0.2786], ["S", "2b", 0, 0.5, 0.5]], "relaxed_in": "r²SCAN", "starting_structure": "a calculated one from the Materials Project", "slab": {"atoms": 40, "thickness_A": 22.9, "surface_cell": {"a": 5.42, "b": 5.42, "gamma": 80.6}}}, "values": {"surface_energy_J_per_m2": 1.05, "ionisation_energy_eV": 6.53, "electron_affinity_eV": 4.05, "ionisation_energy_hse06_eV": 6.99, "electron_affinity_hse06_eV": 3.79, "gap_at_face_eV": 2.34, "empty_surface_states_below_conduction_bottom_eV": 0.14, "tensile_surface_stress_averaged_over_directions_N_per_m": -1.0, "outer_atoms_move_out_from_slab_middle_A": {"S": -0.12}}, "ground_state": {"method": "r²SCAN", "program": "dft", "energy_above_hull_meV_per_atom": 44, "magnetic_order": "none"}, "notes_on_the_results": {"notes": ["The remaining notes are on the crystal's structure and ground state.", "The crystal lies 44 meV per atom above another structure of this formula, one built by analogy with a form of Zr₂N₂S, in space group P6_3/mmc."]}, "run_times": {"this_property": ["The learned potential PET-OMat, first guess at the structure, which DFT may not use (5 atoms): 8 s on 4 vCPUs (AMD EPYC).", "The learned potential PET-OMat, screening and relaxations of candidate slabs, 3 runs (at most 128 atoms): from 32 s (1 face) to 2.2 min (13 faces) on 16 vCPUs (AMD EPYC), summing to 3.3 min.", "r²SCAN relaxation in a fixed cell, 6 runs (cell with vacuum): from 11 s (20 atoms, 15 k-points, 5 steps) to 36 s (35 atoms, 16 k-points, 5 steps) on 16 vCPUs (Intel Xeon), summing to 2.3 min.", "r²SCAN single point, 9 runs: from 6 s (5 atoms, 200 k-points) to 39 s (30 atoms, 16 k-points, cell with vacuum) on 4 vCPUs (Intel Xeon), summing to 3.3 min.", "r²SCAN single point, 3 runs (cell with vacuum): from 14 s (30 atoms, 36 k-points) to 20 s (35 atoms, 25 k-points) on 16 vCPUs (Intel Xeon), summing to 52 s.", "r²SCAN single point with band energies, 3 runs (cell with vacuum): from 30 s (40 atoms, 16 k-points, bands at 38 k-points) to 49 s (35 atoms, 25 k-points, bands at 32 k-points) on 16 vCPUs, summing to 2.0 min.", "r²SCAN single point with band energies, 2 runs (5 atoms, bands at 1 k-point): 4 s (144 k-points) and 4 s (100 k-points) on 4 vCPUs (Intel Xeon).", "HSE06 single point with band energies (5 atoms, 144 k-points, bands at 3 k-points): 9 s on 16 vCPUs (AMD EPYC).", "HSE06 single point, 3 runs (cell with vacuum): from 41 s (25 atoms, 9 k-points) to 1.9 min (30 atoms, 9 k-points) on 16 vCPUs (Intel Xeon), summing to 3.4 min.", "Together these used 3.5 vCPU-hours.", "These runs were for 3 cuts of its faces together."]}}